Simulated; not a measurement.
{"formula": "Tl3U2NpSe6", "space_group": "C2/m", "property": "electric field gradients and quadrupole couplings", "method": {"name": "r²SCAN+rVV10", "program": "dft", "known_error": "In our tests on 74 crystals, none a known magnet or with a U, 83 quadrupole couplings lay typically 10% from the measured ones, but small ones can be far off, and in four salts with nearly degenerate d orbitals Fe's Mössbauer splittings were mostly 1.6 to 3 times too large."}, "notes": ["The gradients are for atoms at rest. Vzz is the tensor's principal value of largest size. A site's number counts its element's sites in the structure's order.", "Spin–orbit coupling is left out, which can move the gradients at and beside Tl, U and Np. In our tests it moved some heavy elements' by next to nothing, and Bi's in Bi₂Se₃ by over half.", "We haven't compared a gradient at Tl1 and Tl2 with measurement, so the known error doesn't cover it.", "The remaining notes are on the crystal's structure and ground state.", "A partly filled 5f shell has several states in r²SCAN, and a calculation can end in one that is up to 0.1 eV per atom above the lowest, with another gap and another ranking of the magnetic orders.", "The ground state's moments on uranium and neptunium are the spins alone, without the orbital moments that spin–orbit coupling brings. The real moments on uranium and neptunium, and their order, may be quite different, or they may vanish.", "r²SCAN puts the filled 5f levels of uranium and neptunium too high and the empty ones too low, so the real gap may be much wider than r²SCAN's.", "The ground state's two gaps alone don't show whether spin–orbit coupling has inverted the bands.", "With spin–orbit coupling a gap in r²SCAN+rVV10 is usually too narrow, unless the bands are inverted, so it needn't be nearer the real one than the gap without.", "r²SCAN+rVV10 can choose the wrong magnetic order, or give one to a crystal that really has none."], "caution": "The crystal's structure or ground state is in some doubt; see the notes after the results.", "values": {"sites": {"Tl1": {"Vzz_1e21_V_per_m2": -3.91, "asymmetry": 0.26}, "Tl2": {"Vzz_1e21_V_per_m2": -3.9, "asymmetry": 0.2}, "U": {"Vzz_1e21_V_per_m2": null}, "Np": {"Vzz_1e21_V_per_m2": null}, "Se1": {"Vzz_1e21_V_per_m2": 2.92, "asymmetry": 0.17, "Vzz_axis": "at 57° to its shortest bond (to U)"}, "Se2": {"Vzz_1e21_V_per_m2": 3.05, "asymmetry": 0.16}}}, "structure": {"cell": {"a": 7.342, "b": 12.738, "c": 8.088, "beta": 107.65}, "sites": [["Tl", "2a", 0, 0, 0], ["Tl", "4g", 0, 0.3337, 0], ["U", "4h", 0, 0.1667, 0.5], ["Np", "2d", 0, 0.5, 0.5], ["Se", "4i", 0.2362, 0, 0.7118], ["Se", "8j", 0.2374, 0.3331, 0.7114]], "relaxed_in": "r²SCAN+rVV10", "starting_structure": "a calculated one from the Alexandria database"}, "ground_state": {"method": "r²SCAN+rVV10", "program": "dft", "energy_above_hull_meV_per_atom": 5, "magnetic_order": "ferromagnetic", "kind_of_order_is_decided_in_this_method": false}, "notes_on_the_results": {"notes": ["In 10²¹ V/m², Vzz comes out as +5.87 (asymmetry 0.03) at U and +7.95 (asymmetry 0.28) at Np. That isn't given as a value, since the f shell may be partly filled, and this calculation can't be relied on for which of its orbitals are filled.", "By Löwdin's projections, Se1's p orbital along the axis of Vzz holds 1.49 electrons, and the two across it 1.53 each on average; Se2's p orbital along the axis of Vzz holds 1.49 electrons, and the two across it 1.53 each on average. These counts move charge from anions to cations, so they compare only between sites with like neighbours, and to about 0.03 electron. In our tests an imbalance of under 0.2 electron followed the gradient poorly.", "The gradients are those of the magnetic state, whose order, uneven filling of the orbitals or slight distortion can give a site a gradient or an asymmetry that the structure's symmetry forbids. Where it makes a site's atoms differ, the largest is given. Vzz runs from +2.77 to +3.05 at Se2.", "The remaining notes are on the crystal's structure and ground state.", "The magnetic order is undecided, since an order that lay near or below parallel spins in rougher runs has no final run on this structure.", "The gap depends on the magnetic order: on the k-points of the final runs in r²SCAN+rVV10, an order with opposed spins at +16.3 meV per U or Np atom has a gap about 0.4 eV wider than the given order's."]}, "run_times": {"this_property": ["r²SCAN+rVV10 single point with electric field gradients, with its SCF unconverged, 2 runs (24 atoms, 72 k-points, spin-polarised): 32 to 63 min each on 16 vCPUs (Intel Xeon).", "r²SCAN+rVV10 single point with electric field gradients (24 atoms, 72 k-points, spin-polarised): 39 min on 32 vCPUs (Intel Xeon).", "r²SCAN+rVV10 single point, with its SCF unconverged (24 atoms, 72 k-points, spin-polarised): 43 min on 16 vCPUs (Intel Xeon).", "r²SCAN+rVV10 single point (24 atoms, 72 k-points, spin-polarised): 68 min on 32 vCPUs (Intel Xeon).", "Together these used 93 vCPU-hours."]}}